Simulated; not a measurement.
{"formula": "Cs2KBr3", "space_group": "P-3m1", "property": "spin–orbit splittings at the band edges", "method": {"name": "r²SCAN with spin–orbit coupling", "program": "dft", "known_error": "In our tests on 11 semiconductors with no atom heavier than tellurium, r²SCAN's split-off energies were typically 5% under the measured ones (in Carrier and Wei, arXiv:cond-mat/0403409), while its gaps are usually too narrow, and its spin splittings have had only one test against measurement (Sakano et al., arXiv:1205.3005)."}, "notes": ["The bands, and so the gap, were made self-consistent with spin–orbit coupling, with no atom moved.", "The crystal has an inversion, which with time reversal keeps every level twofold, so no band's spins are split.", "The remaining notes are on the crystal's structure and ground state.", "The gap of a halide in r²SCAN+rVV10 is typically 25 to 35% too narrow, by our tests."], "caution": "Some of these results are doubtful; see the notes after them.", "values": {"r²SCAN_gap_without_the_coupling_eV": 4.96, "r²SCAN_gap_with_the_coupling_eV": 4.81, "valence_top_at": "Γ", "conduction_bottom_at": "Γ", "valence_spin_splitting_meV": 0, "valence_spin_splitting_coefficient_α_eV_Å": 0, "conduction_spin_splitting_meV": 0, "conduction_spin_splitting_coefficient_α_eV_Å": 0}, "structure": {"cell": {"a": 4.906, "c": 12.289}, "sites": [["Cs", "2d", "1/3", "2/3", 0.3213], ["K", "1a", 0, 0, 0], ["Br", "1b", 0, 0, 0.5], ["Br", "2d", "1/3", "2/3", 0.8578]], "relaxed_in": "r²SCAN+rVV10", "starting_structure": "a calculated one from the Open Quantum Materials Database"}, "ground_state": {"method": "r²SCAN+rVV10", "program": "dft", "energy_above_hull_meV_per_atom": 37, "magnetic_order": "none"}, "notes_on_the_results": {"notes": ["Without the coupling, the valence edge at Γ has three levels within 35 meV. With it, the second pair of levels there lies 27 meV lower than the first, and the third 302 meV lower. The closest fit to one threefold level has a split-off energy of 287 meV. That doesn't count as a value, since without the coupling another level lies only 259 meV beyond them, and may be among those pairs.", "Without the coupling, the conduction edge isn't a threefold level that lies clear of the other bands, so it gets no split-off energy."]}, "run_times": {"this_property": ["r²SCAN single point, 2 runs (6 atoms): 4 s (50 k-points) and 9 s (144 k-points) on 4 vCPUs (Intel Xeon).", "r²SCAN single point with band energies, 2 runs (6 atoms, 50 k-points): 5 s (bands at 3 k-points) and 14 s (bands at 51 k-points) on 4 vCPUs (Intel Xeon).", "r²SCAN+SOC single point with band energies (6 atoms, 50 k-points, with a search for the band edges over many further k-points): 7 s on 16 vCPUs (Intel Xeon).", "Together these used 4.0 vCPU-minutes."]}}